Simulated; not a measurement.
{"material": "amorphous La₀.₈Be₀.₂O₁.₄ on 4H-SiC", "family": "amorphous insulators on GaN and silicon carbide", "design": {"channel": "4H-SiC", "host": "La", "guest": "Be", "share": 0.2, "nitrogen": 0}, "what": "one cell of amorphous La₀.₈Be₀.₂O₁.₄", "formula": "Be8La32O56", "method": "Quenched from the melt with the learned potential PET-MAD, which also gave the vibrations, and relaxed with its cell in r²SCAN (our DFT code). The gap with vibrations is from one snapshot, so its difference from the gap at rest is noisy. A gap is at Γ. It passes over one filled level for every 20 anions, and up to as many empty ones that are spread over fewer than ten atoms. The optical permittivity is from r²SCAN in VASP.", "check_against_measurements": {"summary": "Barriers for holes were compared with 18 photoemission values from three groups, mostly of simple oxides on GaN. A change of insulator within one group's values was 0.63 eV off, against 1.03 eV for predicting no change, but among the metal oxides alone it was hardly better than predicting no change. Barriers for electrons failed the same check (1.6 eV off, no better than no change), and oxynitrides, the interface's own dipole and the other properties are unchecked.", "properties": {"barrier for holes": {"bar": "missed, with an error in a change of 0.63 eV, where 0.5 was allowed and predicting no change gives 1.03", "least_change_taken_as_resolved": "0.65 eV"}}, "failed": {"barrier for electrons": "an error in a change of 1.63 eV, against a bar of 0.50 and 1.60 for predicting no change"}}, "known_limit": "Against 12 measured cases on GaN and SiC, ten of this method's conduction edges were within about 0.8 eV, as often high as low. MgO's was about 3 eV too low, and that of an oxide of Al and Ti 1.5 eV too high. So a change in the barrier for electrons between insulators was no better than predicting none.", "caveats": ["By our own rule, a cell is partly crystallised if its cations' strongest Bragg peak is over half a perfect crystal's. Glassy ones have 0.15 to 0.4 of it, and some lie between.", "The hybrid's gaps of these glasses can miss those of real films by about 2 eV either way. Silica's is 9.9 eV against a measured 8.9 (Afanas'ev and Stesmans, 2000), and MgO's barriers on GaN are 2.3 eV for holes and 0.1 for electrons, against a measured 1.2 and 2.8 (Supardan and colleagues, 2019)."], "quench_ps": 13.8, "partly_crystallised": false, "density_g_cm3": 5.763, "optical_permittivity_zz": 4.034, "gap_ev": {"r2scan": 3.769, "hse06": 4.755, "dielectric_dependent_pbe0": 5.475, "dielectric_dependent_pbe0_with_vibrations": 5.407}, "cations": {"Be": {"anions_around": 3.5, "median_bond_angstrom": 1.618}, "La": {"anions_around": 6.5, "median_bond_angstrom": 2.47}}, "largest_force_left_ev_angstrom": 0.028, "structure_from_learned_potential": {"lattice_angstrom": [[11.589, 0.0, 0.0], [0.0, 11.589, 0.0], [0.0, 0.0, 11.589]], "sites_fractional": [["O", 0.8111, 0.3139, 0.8595], ["O", 0.9059, 0.6546, 0.7027], ["Be", 0.0633, 0.0989, 0.7328], ["Be", 0.0478, 0.6757, 0.321], ["O", 0.0222, 0.7312, 0.8995], ["La", 0.7576, 0.1578, 0.9656], ["La", 0.222, 0.7614, 0.48], ["O", 0.4379, 0.6166, 0.4054], ["La", 0.1256, 0.6236, 0.7569], ["La", 0.1356, 0.776, 0.0517], ["O", 0.8506, 0.4757, 0.575], ["La", 0.0792, 0.0924, 0.4595], ["O", 0.2133, 0.4762, 0.8915], ["Be", 0.3732, 0.7229, 0.6826], ["La", 0.8688, 0.8943, 0.2135], ["O", 0.3006, 0.1157, 0.0878], ["La", 0.6062, 0.8686, 0.7432], ["O", 0.8827, 0.4161, 0.3151], ["O", 0.2679, 0.908, 0.9645], ["O", 0.9466, 0.07, 0.6493], ["La", 0.7937, 0.5678, 0.2087], ["O", 0.1124, 0.8106, 0.6467], ["La", 0.9027, 0.2772, 0.6818], ["La", 0.5778, 0.4022, 0.0604], ["La", 0.5582, 0.794, 0.4243], ["O", 0.7666, 0.8294, 0.848], ["Be", 0.3585, 0.8033, 0.9358], ["O", 0.2438, 0.3752, 0.5306], ["O", 0.1788, 0.0966, 0.6389], ["O", 0.2378, 0.4225, 0.276], ["La", 0.3464, 0.5958, 0.2167], ["O", 0.7839, 0.0528, 0.1377], ["Be", 0.1742, 0.327, 0.2013], ["La", 0.8963, 0.2185, 0.2406], ["La", 0.0725, 0.4198, 0.4226], ["La", 0.2586, 0.2791, 0.7115], ["O", 0.4301, 0.2378, 0.5652], ["La", 0.4351, 0.5049, 0.576], ["O", 0.5342, 0.4148, 0.3955], ["O", 0.2387, 0.9575, 0.4164], ["La", 0.4448, 0.0625, 0.9555], ["La", 0.9327, 0.8705, 0.7429], ["La", 0.4207, 0.5678, 0.8764], ["La", 0.9993, 0.3829, 0.9462], ["O", 0.0753, 0.2222, 0.8016], ["O", 0.9498, 0.2106, 0.0453], ["O", 0.7366, 0.1853, 0.3716], ["O", 0.7876, 0.8454, 0.5868], ["O", 0.0587, 0.6299, 0.4487], ["O", 0.5753, 0.9677, 0.5504], ["O", 0.7064, 0.2808, 0.145], ["O", 0.4343, 0.8048, 0.2688], ["O", 0.3699, 0.8418, 0.609], ["O", 0.6099, 0.58, 0.958], ["La", 0.3931, 0.0414, 0.5387], ["Be", 0.911, 0.5256, 0.6797], ["O", 0.51, 0.976, 0.1228], ["O", 0.0698, 0.9995, 0.8319], ["La", 0.5605, 0.7796, 0.0941], ["O", 0.3764, 0.452, 0.054], ["O", 0.6367, 0.0561, 0.8136], ["O", 0.1132, 0.2389, 0.2839], ["O", 0.1669, 0.3379, 0.0688], ["La", 0.2423, 0.9306, 0.7589], ["La", 0.8041, 0.65, 0.9148], ["O", 0.2848, 0.6257, 0.6213], ["O", 0.6876, 0.9133, 0.3281], ["O", 0.8927, 0.5227, 0.0437], ["O", 0.499, 0.6652, 0.6909], ["O", 0.3777, 0.1086, 0.7654], ["O", 0.7605, 0.7425, 0.1013], ["O", 0.0017, 0.4571, 0.7454], ["O", 0.4337, 0.4017, 0.7541], ["O", 0.1608, 0.702, 0.2556], ["O", 0.5633, 0.5639, 0.2106], ["La", 0.3686, 0.2975, 0.3812], ["La", 0.5634, 0.2302, 0.7351], ["O", 0.6772, 0.6085, 0.4069], ["O", 0.9226, 0.0223, 0.3669], ["O", 0.9781, 0.2635, 0.4917], ["La", 0.1175, 0.1026, 0.0109], ["O", 0.5573, 0.2362, 0.9497], ["La", 0.32, 0.9716, 0.2249], ["La", 0.769, 0.0387, 0.5105], ["La", 0.7284, 0.368, 0.4495], ["Be", 0.2558, 0.4166, 0.0057], ["O", 0.3532, 0.7083, 0.0408], ["O", 0.7173, 0.2361, 0.6059], ["O", 0.4246, 0.1065, 0.3409], ["O", 0.9213, 0.7041, 0.2932], ["Be", 0.5569, 0.5488, 0.3491], ["O", 0.309, 0.7362, 0.8155], ["O", 0.4866, 0.8499, 0.9113], ["La", 0.6151, 0.0957, 0.2429], ["La", 0.8519, 0.6774, 0.5016], ["O", 0.0675, 0.9421, 0.1278]]}, "structure_after_r2scan": {"lattice_angstrom": [[11.414, -0.118, 0.341], [-0.118, 11.55, -0.245], [0.341, -0.245, 11.847]], "sites_fractional": [["O", 0.8024, 0.2919, 0.8631], ["O", 0.9005, 0.668, 0.7019], ["Be", 0.0635, 0.1068, 0.731], ["Be", 0.0561, 0.6769, 0.3209], ["O", 0.0233, 0.719, 0.9158], ["La", 0.7559, 0.1373, 0.9678], ["La", 0.2287, 0.7522, 0.4863], ["O", 0.4319, 0.6125, 0.4024], ["La", 0.1236, 0.6231, 0.7638], ["La", 0.1426, 0.7696, 0.0575], ["O", 0.8574, 0.4813, 0.5768], ["La", 0.084, 0.1053, 0.4647], ["O", 0.2109, 0.4766, 0.8914], ["Be", 0.3732, 0.7225, 0.6852], ["La", 0.876, 0.8915, 0.2219], ["O", 0.2976, 0.1126, 0.1073], ["La", 0.61, 0.8696, 0.738], ["O", 0.8803, 0.4152, 0.3084], ["O", 0.2633, 0.9152, 0.9613], ["O", 0.9503, 0.0773, 0.6477], ["La", 0.7902, 0.5711, 0.2141], ["O", 0.1132, 0.8042, 0.6568], ["La", 0.8993, 0.2858, 0.6835], ["La", 0.6025, 0.4034, 0.0444], ["La", 0.5588, 0.7953, 0.4197], ["O", 0.7635, 0.8353, 0.8562], ["Be", 0.3575, 0.8109, 0.9314], ["O", 0.2068, 0.3274, 0.5168], ["O", 0.184, 0.0929, 0.6394], ["O", 0.2473, 0.4185, 0.2732], ["La", 0.3575, 0.5945, 0.2108], ["O", 0.7928, 0.0398, 0.1394], ["Be", 0.1814, 0.326, 0.1947], ["La", 0.899, 0.2114, 0.2378], ["La", 0.0645, 0.4148, 0.4118], ["La", 0.2617, 0.2824, 0.7055], ["O", 0.424, 0.2419, 0.5647], ["La", 0.4607, 0.5144, 0.5786], ["O", 0.54, 0.4134, 0.4032], ["O", 0.2372, 0.9458, 0.4204], ["La", 0.4413, 0.0681, 0.9602], ["La", 0.929, 0.8804, 0.7383], ["La", 0.4227, 0.572, 0.8762], ["La", 0.9924, 0.3748, 0.9484], ["O", 0.0703, 0.2382, 0.7873], ["O", 0.9492, 0.2034, 0.0402], ["O", 0.7352, 0.1842, 0.371], ["O", 0.7917, 0.8508, 0.5883], ["O", 0.0616, 0.6302, 0.4433], ["O", 0.575, 0.9742, 0.5549], ["O", 0.6878, 0.2555, 0.1365], ["O", 0.4495, 0.8048, 0.262], ["O", 0.3701, 0.8381, 0.6101], ["O", 0.6075, 0.5973, 0.9521], ["La", 0.3913, 0.0431, 0.5364], ["Be", 0.901, 0.5379, 0.6852], ["O", 0.5168, 0.9824, 0.1124], ["O", 0.0639, 0.0134, 0.8314], ["La", 0.5707, 0.7911, 0.0737], ["O", 0.3801, 0.4608, 0.0419], ["O", 0.6351, 0.0566, 0.8135], ["O", 0.1052, 0.2417, 0.2711], ["O", 0.1678, 0.3406, 0.0665], ["La", 0.2411, 0.9343, 0.7615], ["La", 0.814, 0.6535, 0.917], ["O", 0.2906, 0.6154, 0.6263], ["O", 0.695, 0.915, 0.3365], ["O", 0.8434, 0.4959, 0.0382], ["O", 0.5062, 0.6757, 0.6883], ["O", 0.3723, 0.1146, 0.7755], ["O", 0.7684, 0.7404, 0.107], ["O", 0.9666, 0.4751, 0.7719], ["O", 0.4457, 0.4105, 0.7459], ["O", 0.1717, 0.7012, 0.2517], ["O", 0.5709, 0.5439, 0.2151], ["La", 0.3679, 0.2988, 0.3831], ["La", 0.5626, 0.228, 0.7405], ["O", 0.6728, 0.6111, 0.4137], ["O", 0.9338, 0.0241, 0.3696], ["O", 0.9523, 0.2617, 0.4804], ["La", 0.1225, 0.0953, 0.0222], ["O", 0.5479, 0.245, 0.9416], ["La", 0.3164, 0.9618, 0.2288], ["La", 0.7718, 0.0446, 0.5085], ["La", 0.734, 0.3642, 0.454], ["Be", 0.2561, 0.421, 0.001], ["O", 0.3536, 0.7214, 0.0382], ["O", 0.7173, 0.2394, 0.6072], ["O", 0.4177, 0.1037, 0.3437], ["O", 0.929, 0.7035, 0.2955], ["Be", 0.555, 0.5416, 0.3508], ["O", 0.3077, 0.7387, 0.8163], ["O", 0.4857, 0.8584, 0.9041], ["La", 0.6159, 0.0906, 0.2465], ["La", 0.8545, 0.678, 0.5033], ["O", 0.0778, 0.9404, 0.1375]]}, "run_times": ["r²SCAN and HSE06 on the channel's crystal in our DFT code (8 atoms): 8 s on 16 vCPUs (Intel Xeon).", "melt, quench and vibrations of the glass with PET-MAD, 6 runs (96 atoms): 1,559 to 2,398 s each on 4 vCPUs (AMD EPYC).", "r²SCAN relaxation of the glass in our DFT code, 6 runs (96 atoms): 263 to 1,312 s each on 16 vCPUs (Intel Xeon).", "levels of the glass in our DFT code, once with HSE06 and twice with dielectric-dependent PBE0, 6 runs (96 atoms): 370 to 572 s each on 16 vCPUs (Intel Xeon).", "melt and quench of the insulator on the channel with PET-MAD, 10 runs (276 atoms): 1,299 to 2,376 s each on 16 vCPUs (AMD EPYC).", "r²SCAN relaxation of the stack in our DFT code, 10 runs (372 atoms): 237 to 580 s each on 16 vCPUs (Intel Xeon)."]}